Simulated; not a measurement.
{"series": "Loss of X from HfFX3 as a radical, in the gas", "what_changes": "the ligand X", "about": "These values are gathered from the members' own records, and the series may have further members that aren't given here. A pair of members is compared in the methods that have both. The methods disagree on it if two put it in opposite orders, each by more than any stated margin, and it's otherwise too close to tell if one is within that margin. Signs are counted likewise. A percentage is null where the mean size is within the margin. Agreement between methods doesn't show that they're right.", "quantities": [{"quantity": "the reaction's enthalpy at 298 K, in kJ/mol", "methods_and_checks": ["Single points, in Gaussian bases, on PBE0-D3(BJ) structures, with shared vibrational and spin–orbit terms. CCSD(T) is in a triple-zeta basis, with MP2's correction to quadruple zeta. A member may never have been made. The check that follows covers only the members that are marked as within it. On 30 measured transition metals' bond enthalpies (nearly all to F, Cl or methyl, and none of them to Zr or Hf), ωB97M-V is off by a mean of 18 kJ/mol (4.8%), and passes the marks that were set beforehand."], "members": [{"member": "HfFCl3 (X = Cl)", "ωB97M-V": 506.3, "PBE0-D3(BJ)": 500.6, "r²SCAN-D4": 507.1, "ωB97M(2)": 503.9, "CCSD(T)": 503.8}, {"member": "HfF(NMe2)3 (X = NMe2, dimethylamido)", "ωB97M-V": 391.6, "PBE0-D3(BJ)": 371.9, "r²SCAN-D4": 363.2, "ωB97M(2)": 396.0, "CCSD(T)": 395.7}, {"member": "HfF(OH)3 (X = OH, hydroxo)", "ωB97M-V": 544.7, "PBE0-D3(BJ)": 527.3, "r²SCAN-D4": 530.9, "ωB97M(2)": 542.7, "CCSD(T)": 549.3}, {"member": "HfF(OMe)3 (X = OMe, methoxo)", "ωB97M-V": 489.1, "PBE0-D3(BJ)": 469.1, "r²SCAN-D4": 466.8, "ωB97M(2)": 492.3, "CCSD(T)": 503.9}], "agreement": {"margin": 4.0, "all methods": {"on_each_member's_sign": {"agree": 4, "disagree": 0}, "on_each_pair's_order": {"agree": 5, "disagree": 0, "too_close_to_tell": 1}}, "PBE0-D3(BJ) against ωB97M-V": {"on_each_member's_sign": {"agree": 4, "disagree": 0}, "on_each_pair's_order": {"agree": 6, "disagree": 0}, "mean_difference": -15.7, "mean_absolute_difference_as_percent_of_the_mean_size": 3.3, "mean_absolute_difference_in_changes_between_members_as_percent_of_their_mean_size": 9.5}, "r²SCAN-D4 against ωB97M-V": {"on_each_member's_sign": {"agree": 4, "disagree": 0}, "on_each_pair's_order": {"agree": 6, "disagree": 0}, "mean_difference": -15.9, "mean_absolute_difference_as_percent_of_the_mean_size": 3.4, "mean_absolute_difference_in_changes_between_members_as_percent_of_their_mean_size": 20.2}, "ωB97M(2) against ωB97M-V": {"on_each_member's_sign": {"agree": 4, "disagree": 0}, "on_each_pair's_order": {"agree": 6, "disagree": 0}, "mean_difference": 0.8, "mean_absolute_difference_as_percent_of_the_mean_size": 0.6, "mean_absolute_difference_in_changes_between_members_as_percent_of_their_mean_size": 5.4}, "CCSD(T) against ωB97M-V": {"on_each_member's_sign": {"agree": 4, "disagree": 0}, "on_each_pair's_order": {"agree": 5, "disagree": 0, "too_close_to_tell": 1}, "mean_difference": 5.25, "mean_absolute_difference_as_percent_of_the_mean_size": 1.3, "mean_absolute_difference_in_changes_between_members_as_percent_of_their_mean_size": 11.0}}}, {"quantity": "the length of the bond that breaks, in Å", "methods_and_checks": ["Relaxed in PBE0-D3(BJ), in the DFT code. On 33 measured gas-phase bond lengths, PBE0-D3(BJ) is off by a mean of 0.009 Å (0.5%), and passes the marks that were set beforehand."], "members": [{"member": "HfFCl3 (X = Cl)", "PBE0-D3(BJ)": 2.309}, {"member": "HfF(NMe2)3 (X = NMe2, dimethylamido)", "PBE0-D3(BJ)": 2.02}, {"member": "HfF(OH)3 (X = OH, hydroxo)", "PBE0-D3(BJ)": 1.916}, {"member": "HfF(OMe)3 (X = OMe, methoxo)", "PBE0-D3(BJ)": 1.906}]}]}